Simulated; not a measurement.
{"material": "amorphous SiO₂/largely crystalline HfO₂ with an oxide layer of 75% Po and 25% La", "family": "dipole layers between amorphous silica and largely crystalline hafnia", "design": {"dopant": "La", "codopant": "Po", "share": 75}, "added_cations_1e14_per_cm2": {"La": 1.81, "Po": 5.44}, "method": "Learned potentials made this structure. NEP89 quenched the two films, and PET-MAD relaxed them, and then, with every mass set to 25 u, melted the middle of the stack at 5000 K, held it at 3200 K for 4.5 ps, cooled it to 1400 K in 9 ps and then to 100 K, and relaxed it. r²SCAN at 500 eV (PAW, Γ point, dipole correction) then relaxed it for up to 12 steps, towards 0.12 eV/Å. Atoms tagged 0 stayed where the potentials put them, and those tagged 2 moved as one body. The undoped stacks' and crystalline oxides' values were calculated beforehand in the DFT code, with the same PAW files. A threshold shift is the vacuum step of a blank, which is the same stack with a layer of HfO₂, less this stack's.", "check_against_measurements": "This method missed its check: for six elements, differences between mean shifts were 0.32 V off, where 0.25 was allowed and predicting no change gives 0.44. That supports a large change's direction, and not its size. The other quantities are unchecked. No measured shift was compared for Po.", "limits": "There is no silicon channel, gate metal or fixed charge, and the layer was put at the interface by hand. The potentials have no explicit long-range electrostatics. PET-MAD's energies favour large dipoles more than r²SCAN's do, so it probably exaggerates differences between layers. The slab's free faces can set its gap. The melt's height is fixed by an assumed volume for each oxide, which the added thickness mostly repeats.", "note": "This is one small glass. Its step scatters from glass to glass by 0.6 to 1.2 V, depending on the layer, so only the mean of many is a prediction. A state's shares are as the DFT code divides it among the atoms, and another division would give other shares.", "zero_of_the_shifts": "The blank only adds HfO₂ to HfO₂, which should shift nothing, yet its vacuum step lies 0.26 ± 0.05 V from that of the stack with no layer, for an unknown cause. So the zero of these shifts is unsure by about that much, and those from the blank were mostly more negative than the measured ones.", "threshold_shift_of_all_cells_V": {"mean": -0.697, "standard_error": 0.066, "cells": 127, "mean_from_the_stack_with_no_layer": -0.438}, "r2SCAN": {"vacuum_step_hafnia_less_silica_eV": -0.647, "slab_gap_eV": 2.859, "highest_filled_state_shares": {"Si": 0.0, "O": 0.95, "Hf": 0.05, "Po": 0.0, "La": 0.0}, "lowest_empty_state_shares": {"Si": 0.02, "O": 0.46, "Hf": 0.02, "Po": 0.49, "La": 0.01}, "threshold_shift_V": -0.954, "largest_force_left_eV_per_angstrom": 0.093, "dopants": {"La": {"effective_coordination_number": 5.32, "oxygen_bond_angstrom": 2.423, "share_of_its_oxygens_on_Si": 0.33, "share_of_its_oxygens_on_Hf": 0.42}, "Po": {"effective_coordination_number": 3.73, "oxygen_bond_angstrom": 2.084, "share_of_its_oxygens_on_Si": 0.41, "share_of_its_oxygens_on_Hf": 0.45}}, "Si_O_Si_bridges": 40, "oxygens_on_one_Si": 16, "O_O_bonds": 0}, "structure_from_the_learned_potentials": {"cell_angstrom": [10.5, 10.5, 30.0], "elements": "Si Si Si Si O Si O O O O O O O O Si O Si O O O O Si Si O Si O Si Si O Si O Si O O Si O O Si Si O Si O O O Si O Si O O O O O O O O Si O O O Si O O O O O O Si O O O Si O O O O Hf Hf Hf O O Hf O Hf O Hf O O Hf O O Hf Hf O O Hf Hf O O Hf Hf O O O O Hf O O Hf O Hf O O Hf O O O O O O O Hf O O O O Hf Hf O O O O O Hf Hf O O O O O O O O Hf Hf O Po Po O Po O La O O Po O O Po Po O O O O O O O La O", "tags": "10110101010010101001100110010000001010010001110011011111001011010101111012222222211112211112212111111122111221212121221211121121221112221212222211111111111111111111111", "positions_angstrom": [[6.178, 2.142, 11.744], [0.029, 0.477, 6.477], [3.251, 2.446, 11.943], [1.374, 1.099, 10.142], [0.359, 4.674, 5.838], [10.033, 3.56, 11.037], [9.82, 3.483, 7.86], [7.053, 0.756, 11.71], [0.684, 6.24, 8.048], [5.552, 10.26, 9.995], [0.181, 1.954, 5.826], [3.672, 9.9, 8.129], [0.362, 4.866, 10.407], [10.15, 7.222, 5.849], [4.801, 3.775, 9.75], [7.643, 7.976, 5.927], [10.321, 6.084, 9.429], [6.54, 6.491, 7.725], [8.519, 3.264, 5.557], [7.18, 3.13, 12.554], [6.043, 5.511, 13.813], [5.299, 6.483, 8.737], [2.772, 0.63, 7.528], [2.213, 9.272, 13.268], [6.998, 9.963, 10.675], [7.267, 3.893, 7.779], [9.726, 9.904, 8.998], [1.465, 9.574, 14.682], [4.418, 3.445, 8.228], [9.18, 8.419, 6.354], [9.658, 9.838, 5.678], [4.358, 3.107, 6.658], [4.987, 6.878, 5.646], [2.139, 1.494, 8.756], [7.77, 4.467, 19.503], [1.559, 10.446, 6.686], [1.918, 6.917, 12.135], [0.732, 6.16, 6.418], [6.57, 6.749, 6.137], [5.146, 7.934, 9.346], [3.713, 6.039, 6.309], [9.44, 8.628, 7.973], [3.912, 6.239, 7.913], [5.949, 2.744, 10.27], [4.302, 9.284, 9.566], [7.129, 8.539, 11.429], [8.556, 4.02, 8.734], [9.779, 0.637, 7.922], [5.038, 4.502, 16.854], [5.168, 7.587, 15.344], [2.232, 6.563, 5.916], [0.323, 2.201, 10.661], [5.39, 5.295, 9.835], [9.768, 9.162, 12.49], [8.626, 3.351, 10.199], [4.795, 6.552, 14.091], [7.074, 5.351, 5.486], [8.817, 5.601, 9.057], [6.501, 8.42, 19.485], [9.993, 3.36, 6.249], [10.099, 7.432, 10.339], [2.527, 1.129, 11.287], [3.708, 4.437, 5.961], [0.561, 10.174, 9.913], [3.584, 1.677, 6.569], [4.212, 1.524, 16.459], [7.146, 3.866, 6.155], [3.546, 3.552, 10.75], [3.292, 8.951, 10.813], [8.346, 10.121, 9.811], [2.921, 8.158, 12.24], [5.812, 2.971, 5.924], [0.792, 5.634, 20.907], [0.784, 6.73, 24.461], [7.787, 6.729, 24.454], [4.287, 0.11, 22.983], [6.036, 2.775, 24.084], [7.786, 0.112, 22.985], [6.036, 4.246, 22.691], [9.538, 6.774, 22.498], [9.535, 2.775, 24.09], [4.634, 2.856, 19.718], [4.358, 9.56, 19.354], [0.556, 5.28, 16.059], [0.952, 9.606, 19.319], [6.038, 6.773, 22.498], [9.537, 4.246, 22.7], [4.167, 4.438, 18.709], [0.979, 8.126, 20.715], [10.414, 6.349, 18.432], [7.797, 9.896, 18.983], [7.787, 5.36, 22.981], [7.782, 3.923, 24.511], [4.194, 5.474, 20.794], [0.787, 5.362, 22.986], [9.57, 0.944, 16.689], [4.538, 0.282, 20.913], [7.954, 10.077, 16.944], [2.243, 1.225, 17.19], [0.597, 4.305, 18.123], [0.376, 3.138, 19.704], [8.628, 1.927, 15.054], [2.533, 1.526, 22.501], [2.535, 9.498, 22.7], [9.593, 1.885, 20.42], [0.474, 0.394, 20.745], [4.583, 9.179, 17.297], [0.784, 0.113, 22.987], [6.038, 1.523, 22.501], [5.81, 6.744, 20.301], [2.532, 6.777, 22.503], [10.486, 10.406, 14.782], [4.286, 5.361, 22.982], [2.314, 5.326, 18.833], [4.288, 6.727, 24.456], [4.61, 6.605, 18.464], [9.535, 9.497, 22.695], [4.287, 3.92, 24.509], [0.556, 10.287, 17.432], [6.037, 9.495, 22.694], [5.956, 1.653, 20.411], [5.966, 0.431, 18.766], [7.707, 3.064, 20.369], [0.786, 1.48, 24.461], [8.027, 5.77, 20.617], [9.879, 6.928, 20.297], [2.536, 2.774, 24.087], [2.544, 8.273, 18.769], [7.785, 9.171, 24.511], [0.783, 9.172, 24.512], [3.49, 5.702, 14.592], [9.597, 6.595, 14.127], [2.532, 6.771, 20.336], [2.535, 8.025, 24.088], [4.287, 9.17, 24.51], [0.786, 3.923, 24.514], [7.795, 0.405, 20.816], [7.786, 1.48, 24.46], [2.697, 3.33, 17.415], [4.285, 1.478, 24.456], [2.536, 4.247, 22.697], [9.536, 1.526, 22.504], [6.037, 8.023, 24.084], [9.535, 8.024, 24.084], [4.348, 7.57, 12.873], [4.043, 3.39, 15.549], [9.0, 0.521, 13.36], [9.02, 1.14, 18.638], [10.08, 7.031, 16.107], [6.268, 4.98, 19.171], [5.935, 10.453, 15.795], [0.443, 2.396, 16.958], [1.245, 8.076, 15.401], [7.478, 3.914, 14.359], [7.537, 9.979, 14.135], [2.435, 10.487, 15.565], [8.856, 7.49, 12.058], [3.645, 7.438, 16.87], [4.222, 8.039, 20.692], [4.741, 1.924, 12.459], [9.89, 3.845, 12.601], [9.447, 8.752, 19.318], [6.026, 2.682, 15.018], [2.701, 0.312, 18.882], [8.849, 4.32, 18.339], [1.311, 5.19, 13.448], [2.461, 3.156, 13.125]]}, "structure_after_r2SCAN": {"cell_angstrom": [10.5, 10.5, 30.0], "elements": "Si Si Si Si O Si O O O O O O O O Si O Si O O O O Si Si O Si O Si Si O Si O Si O O Si O O Si Si O Si O O O Si O Si O O O O O O O O Si O O O Si O O O O O O Si O O O Si O O O O Hf Hf Hf O O Hf O Hf O Hf O O Hf O O Hf Hf O O Hf Hf O O Hf Hf O O O O Hf O O Hf O Hf O O Hf O O O O O O O Hf O O O O Hf Hf O O O O O Hf Hf O O O O O O O O Hf Hf O Po Po O Po O La O O Po O O Po Po O O O O O O O La O", "tags": "10110101010010101001100110010000001010010001110011011111001011010101111012222222211112211112212111111122111221212121221211121121221112221212222211111111111111111111111", "positions_angstrom": [[6.262, 2.196, 11.696], [0.029, 0.477, 6.477], [3.317, 2.458, 11.948], [1.41, 1.094, 10.155], [0.359, 4.674, 5.838], [10.074, 3.574, 10.996], [9.82, 3.483, 7.86], [7.104, 0.804, 11.698], [0.684, 6.24, 8.048], [5.619, 10.279, 9.951], [0.181, 1.954, 5.826], [3.672, 9.9, 8.129], [0.411, 4.839, 10.35], [10.15, 7.222, 5.849], [4.818, 3.783, 9.737], [7.643, 7.976, 5.927], [10.329, 6.084, 9.425], [6.54, 6.491, 7.725], [8.519, 3.264, 5.557], [7.279, 3.22, 12.402], [6.386, 5.655, 13.509], [5.299, 6.483, 8.737], [2.772, 0.63, 7.528], [2.483, 9.325, 13.179], [7.03, 9.986, 10.707], [7.267, 3.893, 7.779], [9.726, 9.904, 8.998], [1.831, 9.795, 14.58], [4.418, 3.445, 8.228], [9.18, 8.419, 6.354], [9.658, 9.838, 5.678], [4.358, 3.107, 6.658], [4.987, 6.878, 5.646], [2.139, 1.494, 8.756], [8.404, 4.879, 19.181], [1.559, 10.446, 6.686], [2.119, 6.973, 12.036], [0.732, 6.16, 6.418], [6.57, 6.749, 6.137], [5.187, 7.945, 9.326], [3.713, 6.039, 6.309], [9.44, 8.628, 7.973], [3.912, 6.239, 7.913], [5.969, 2.742, 10.21], [4.373, 9.313, 9.515], [7.191, 8.605, 11.506], [8.556, 4.02, 8.734], [9.779, 0.637, 7.922], [5.534, 4.895, 16.496], [5.581, 7.691, 15.039], [2.232, 6.563, 5.916], [0.365, 2.188, 10.733], [5.401, 5.301, 9.835], [9.971, 9.23, 12.347], [8.674, 3.318, 10.175], [5.134, 6.678, 13.809], [7.074, 5.351, 5.486], [8.817, 5.601, 9.057], [7.129, 8.795, 19.152], [9.993, 3.36, 6.249], [10.151, 7.399, 10.365], [2.579, 1.145, 11.293], [3.708, 4.437, 5.961], [0.575, 10.192, 9.9], [3.584, 1.677, 6.569], [4.666, 1.852, 16.221], [7.146, 3.866, 6.155], [3.57, 3.56, 10.746], [3.322, 9.038, 10.709], [8.378, 10.135, 9.83], [3.111, 8.218, 12.126], [5.812, 2.971, 5.924], [1.414, 6.007, 20.543], [1.425, 7.135, 24.128], [8.428, 7.135, 24.121], [4.928, 0.516, 22.65], [6.677, 3.181, 23.751], [8.428, 0.518, 22.652], [6.678, 4.651, 22.358], [10.18, 7.18, 22.165], [10.177, 3.18, 23.758], [5.305, 3.227, 19.341], [4.98, 9.936, 19.026], [0.955, 5.566, 15.808], [1.585, 9.966, 19.038], [6.679, 7.179, 22.165], [10.178, 4.652, 22.367], [4.807, 4.833, 18.392], [1.596, 8.503, 20.444], [11.104, 6.805, 18.084], [8.445, 10.25, 18.704], [8.428, 5.766, 22.648], [8.424, 4.328, 24.178], [4.83, 5.862, 20.448], [1.428, 5.768, 22.654], [10.122, 1.32, 16.408], [5.194, 0.671, 20.562], [8.634, 10.354, 16.696], [2.765, 1.582, 16.917], [1.272, 4.666, 17.815], [1.019, 3.483, 19.359], [9.013, 2.144, 14.792], [3.174, 1.932, 22.168], [3.176, 9.904, 22.367], [10.211, 2.273, 20.104], [1.082, 0.785, 20.41], [5.152, 9.502, 16.95], [1.426, 0.518, 22.654], [6.679, 1.928, 22.168], [6.45, 7.131, 19.978], [3.174, 7.182, 22.17], [10.879, 10.648, 14.552], [4.928, 5.767, 22.649], [2.962, 5.751, 18.484], [4.929, 7.133, 24.124], [5.256, 6.991, 18.122], [10.177, 9.903, 22.362], [4.928, 4.326, 24.176], [1.097, 10.694, 17.209], [6.678, 9.9, 22.361], [6.605, 2.031, 20.075], [6.608, 0.802, 18.396], [8.35, 3.476, 20.037], [1.427, 1.886, 24.129], [8.643, 6.17, 20.3], [10.504, 7.315, 20.028], [3.177, 3.18, 23.754], [3.167, 8.651, 18.49], [8.426, 9.577, 24.178], [1.424, 9.578, 24.179], [3.81, 5.84, 14.318], [9.894, 6.766, 13.966], [3.165, 7.168, 20.028], [3.176, 8.431, 23.755], [4.928, 9.575, 24.178], [1.428, 4.328, 24.181], [8.428, 0.802, 20.496], [8.428, 1.886, 24.127], [3.227, 3.711, 17.127], [4.927, 1.884, 24.123], [3.178, 4.653, 22.365], [10.177, 1.931, 22.171], [6.678, 8.429, 23.751], [10.176, 8.43, 23.751], [4.592, 7.677, 12.614], [4.564, 3.698, 15.257], [9.331, 0.571, 13.157], [9.545, 1.585, 18.321], [10.429, 7.266, 16.033], [6.908, 5.373, 18.814], [6.549, 10.956, 15.726], [1.001, 2.775, 16.596], [1.55, 8.381, 15.432], [7.946, 4.068, 14.05], [7.926, 10.08, 14.031], [2.861, 10.767, 15.316], [8.96, 7.566, 12.107], [4.203, 7.768, 16.599], [4.87, 8.423, 20.364], [4.833, 2.006, 12.46], [9.879, 3.938, 12.554], [10.071, 9.101, 19.04], [6.535, 2.929, 14.934], [3.3, 0.67, 18.589], [9.495, 4.814, 18.02], [1.536, 5.295, 13.366], [2.53, 3.169, 13.131]]}, "run_times": ["melt and quench of 2 cells with the learned potential PET-MAD, 64 runs (167 atoms): 2,121 to 5,614 s each on 4 vCPUs (AMD EPYC, Intel Xeon).", "r²SCAN relaxation, 128 runs (167 atoms): 525 to 2,650 s each on 16 vCPUs (AMD EPYC, Intel Xeon).", "HSE06 single point, 4 runs (167 atoms): 605 to 1,013 s each on 16 vCPUs (AMD EPYC)."]}